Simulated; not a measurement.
{"formula": "SrGd2O4", "space_group": "Pnma", "property": "vacancy", "of": {"defect": "Sr vacancy", "charge": 0}, "method": {"name": "r²SCAN supercell, relaxed in a fixed cell", "program": "dft", "known_error": "In 25 pure metals the vacancy's energy was 0.3 eV from the measured one on average and up to 1.1 eV off, and five vacancies other than O's in compounds with a gap were 0.2 to 1.1 eV too low; no alloy or metallic compound was checked, and of magnetic compounds only two oxides, whose O vacancies were 0.3 and 0.9 eV too high."}, "notes": ["It is in an antiferromagnetic supercell of 84 atoms that repeats every 10.1 Å.", "In the compound the chemical potential of Sr is at most its element's, and wherever it is lower, the vacancy costs less by as much.", "Only the neutral defect was calculated, though in a crystal with a gap a charged one may cost less.", "The remaining notes are on the crystal's structure and ground state.", "The gap in r²SCAN is typically 20 to 30% too narrow, by our tests.", "r²SCAN can choose the wrong magnetic order, or give one to a crystal that really has none."], "caution": "Some of these results are doubtful; see the notes after them.", "values": {"formation_energy_with_its_atom_put_in_its_element_eV": 8.08, "the_same_with_no_atom_moved_eV": 9.82, "element_as": "fcc Sr (space group Fm-3m, ferromagnetic in r²SCAN, unlike the real metal; the moments lower that metal by about 8 meV per Sr atom)", "change_of_net_moment_muB": 2.0}, "structure": {"cell": {"a": 10.13, "b": 3.47, "c": 12.055}, "sites": [["Sr", "4c", 0.2507, 0.25, 0.1487], ["Gd", "4c", 0.4177, 0.25, 0.3888], ["Gd", "4c", 0.4255, 0.25, 0.8876], ["O", "4c", 0.0094, 0.25, 0.284], ["O", "4c", 0.1302, 0.25, 0.5185], ["O", "4c", 0.2145, 0.25, 0.8195], ["O", "4c", 0.4274, 0.25, 0.5793]], "relaxed_in": "r²SCAN", "starting_structure": "a measured one from the Crystallography Open Database"}, "ground_state": {"method": "r²SCAN", "program": "dft", "energy_above_hull_meV_per_atom": 0, "magnetic_order": "antiferromagnetic"}, "notes_on_the_results": {"notes": ["Relaxing moves the nearest atoms: 8 O by 0.11 to 0.29 Å outwards.", "The crystal's gap in r²SCAN is 3.98 eV, and the vacancy leaves 2.0 holes in the valence band or near it.", "Many real oxides, nitrides and halides trap a hole on one or two anions beside a cation's vacancy, and a functional without exact exchange tends to spread it. So such a vacancy's empty levels may lie much deeper in the gap, and nothing here shows that it is a shallow acceptor.", "A learned potential (PET-OMat) gave DFT its first guess, and found no other low minimum by pushing the atoms around this vacancy. Four further starting structures for DFT had a new bond between two of the vacancy's anions. Those gave no clearly lower form. Also relaxed: the same site from a starting structure with bonded anions, 0.32 eV higher (its largest move is O's 1.04 Å and its shortest new contact is O–O at 1.52 Å); the same site from a starting structure with bonded anions, 0.98 eV higher (its largest move is O's 1.66 Å and its shortest new contact is O–O at 1.49 Å); the same site from a starting structure with bonded anions, 1.05 eV higher (its largest move is O's 1.17 Å and its shortest new contact is O–O at 1.50 Å); the same site from a starting structure with bonded anions, 1.25 eV higher."]}, "run_times": {"this_property": ["The learned potential PET-OMat, relaxations of a supercell with a vacancy (83 atoms, 1 defect position): 56 s on 16 vCPUs (AMD EPYC).", "r²SCAN relaxation in a fixed cell, 6 runs (4 k-points, spin-polarised): from 50 s (84 atoms, 5 steps) to 2.2 min (83 atoms, 10 steps) on 16 vCPUs (AMD EPYC), summing to 9.3 min.", "r²SCAN single point, 4 runs (spin-polarised): from 44 s (28 atoms, 81 k-points) to 2.7 min (83 atoms, 3×3×3 k-mesh) on 16 vCPUs (AMD EPYC), summing to 5.3 min.", "r²SCAN single point (28 atoms, 12 k-points, spin-polarised): 42 s on 4 vCPUs (AMD EPYC).", "Together these used 4.2 vCPU-hours.", "Its runs, timed or not, include those on the perfect crystal, but not any shared ones behind its element's energy."]}}